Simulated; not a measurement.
{"formula": "CaBePF", "space_group": "P4/nmm", "property": "elastic stiffness", "method": {"name": "r²SCAN, from the stresses under strains of about 1% with the atoms relaxed, at 0 K", "program": "dft", "known_error": "In our tests of r²SCAN on semiconductors and insulators without moments, the bulk modulus was typically 6% from the measured one (167 crystals), and the shear modulus 4%, mostly too high (57)."}, "notes": ["The constants are the independent ones, in Voigt's notation, with x along a and y in the plane of a and b.", "The first three moduli are a polycrystal's, as Hill's means of Reuss's and Voigt's bounds, and they give the sound speeds and the Debye temperature. The hydrostatic bulk modulus is a single crystal's, in the limit of zero pressure. The minimum conductivity is Cahill's estimate of what vibrations alone would carry in the same solid fully disordered, at high temperature, and isn't the crystal's.", "An elastically stable crystal can still have unstable vibrations.", "The remaining notes are on the crystal's structure and ground state.", "The gap in r²SCAN is typically 20 to 30% too narrow, by our tests."], "structure": {"origin_choice": 2, "cell": {"a": 3.708, "c": 8.479}, "sites": [["Ca", "2c", 0.25, 0.25, 0.3395], ["Be", "2a", 0.75, 0.25, 0], ["P", "2c", 0.25, 0.25, 0.8508], ["F", "2b", 0.75, 0.25, 0.5]], "relaxed_in": "r²SCAN", "starting_structure": "a calculated one from the Alexandria database"}, "values": {"bulk_modulus_GPa": 80.3, "shear_modulus_GPa": 49.9, "young_modulus_GPa": 124, "poisson_ratio": 0.24, "elastically_stable": true, "elastic_constants_GPa": {"C11": 179, "C12": 33.1, "C13": 44.7, "C33": 126, "C44": 47.4, "C66": 39.6}, "density_g_per_cm3": 2.82, "hydrostatic_bulk_modulus_GPa": 79.7, "bulk_modulus_bounds_GPa": [79.7, 81.0], "shear_modulus_bounds_GPa": [48.8, 51.0], "universal_anisotropy_index": 0.24, "bulk_over_shear_modulus": 1.61, "young_moduli_along_x_y_z_GPa": [161, 161, 107], "linear_compressibilities_along_x_y_z_per_TPa": [3.58, 3.58, 5.39], "longitudinal_sound_speed_km_per_s": 7.21, "transverse_sound_speed_km_per_s": 4.2, "mean_sound_speed_km_per_s": 4.66, "debye_temperature_K": 569, "minimum_lattice_thermal_conductivity_W_per_m_K": 1.5}, "ground_state": {"method": "r²SCAN", "program": "dft", "energy_above_hull_meV_per_atom": 0, "magnetic_order": "none"}, "run_times": {"this_property": ["r²SCAN relaxation in a fixed cell for the elastic constants, 2 runs (8 atoms, 192 k-points, 4 steps): 6 to 7 s each on 16 vCPUs (Intel Xeon).", "r²SCAN relaxation in a fixed cell for the elastic constants, 2 runs (8 atoms, 192 k-points, 3 steps): 17 to 18 s each on 4 vCPUs (Intel Xeon).", "Together these used 5.8 vCPU-minutes."]}}